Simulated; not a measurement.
{"formula": "BaSi2O4(OH)2·2H2O", "space_group": "P2_1/c", "property": "band gap under pressure", "method": {"name": "r²SCAN, from cells of slightly less and more volume with the shape and atoms relaxed, at 0 K", "program": "dft", "known_error": "In our tests of r²SCAN on nine mostly stiff crystals without moments, the gap's dE/d ln V was on average 1.0 eV from the measured one and its dE/dP 7 meV per GPa, though a soft crystal's error per GPa can be many times that."}, "notes": ["The remaining notes are on the crystal's structure and ground state.", "The gap in r²SCAN is typically 20 to 30% too narrow, by our tests."], "structure": {"cell": {"a": 7.859, "b": 10.577, "c": 8.447, "beta": 94.83}, "sites": [["Ba", "4e", 0.2042, 0.1487, 0.1237], ["H", "4e", 0.0036, 0.6113, 0.0464], ["H", "4e", 0.0677, 0.6383, 0.726], ["H", "4e", 0.1142, 0.0833, 0.8024], ["H", "4e", 0.1681, 0.0379, 0.4949], ["H", "4e", 0.182, 0.6705, 0.2367], ["H", "4e", 0.415, 0.5672, 0.1593], ["Si", "4e", 0.299, 0.7451, 0.9683], ["Si", "4e", 0.4904, 0.1165, 0.7735], ["O", "4e", 0.0053, 0.5697, 0.671], ["O", "4e", 0.1212, 0.1194, 0.4577], ["O", "4e", 0.1441, 0.7098, 0.3374], ["O", "4e", 0.2341, 0.6286, 0.0684], ["O", "4e", 0.306, 0.1508, 0.8214], ["O", "4e", 0.3564, 0.634, 0.5827], ["O", "4e", 0.4659, 0.7107, 0.8731], ["O", "4e", 0.4827, 0.0302, 0.2807]], "relaxed_in": "r²SCAN", "starting_structure": "a measured one from the Crystallography Open Database"}, "values": {"gap_slope_with_pressure_meV_per_GPa": 96.8, "gap_slope_with_log_volume_eV": -4.19, "least_direct_gap_slope_with_log_volume_eV": -4.19, "hydrostatic_bulk_modulus_GPa": 43.3}, "ground_state": {"method": "r²SCAN", "program": "dft", "energy_above_hull_meV_per_atom": 0, "band_gap_eV": 5.87, "magnetic_order": "none"}, "notes_on_the_results": {"notes": ["With 2% less and more volume (steps of 0.02 in ln V), and the shape and atoms relaxed, the pressure changes by +0.91 and −0.82 GPa, which is a bulk modulus of 43.3 GPa. Each 1% of volume changes a by 0.08%, b by 0.63% and c by 0.30%, and the angles too.", "The r²SCAN gap changes by +84 meV when squeezed and by −83 meV when stretched, so dE/d ln V is −4.19 eV and dE/dP is 96.8 meV per GPa.", "The gap stays direct, so the least direct gap has nearly the same slope."]}, "run_times": {"this_property": ["r²SCAN relaxation in a fixed cell, 7 runs (68 atoms, 60 k-points): from 35 s (6 steps) to 77 s (8 steps) on 16 vCPUs (AMD EPYC), summing to 6.6 min.", "r²SCAN single point with band energies, 3 runs (68 atoms, 16 k-points, bands at 50 k-points): 24 to 28 s each on 16 vCPUs (AMD EPYC), summing to 80 s.", "Together these used 2.1 vCPU-hours."]}}